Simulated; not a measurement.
{"material": "amorphous Ge₂₈Sb₉Te₆₃", "nominal_atomic_percent": {"Ge": 28.0, "Sb": 9.0, "Te": 63.0}, "how_its_cells_were_made": "A learned potential (a NEP) cooled 6 melts of about 100 atoms (starting temperature 1200 K) at 0.7 to 2.1 K/ps, under 0.3 GPa, and another, PET-MAD, annealed them. VASP, in r²SCAN+rVV10 without spin, then relaxed each glass's atoms and volume at 0 K. The melts were cooled under a load, which was chosen to bring six trial glasses near their measured densities. So fast a quench leaves more disorder than a real glass has, and the composition may really crystallise or unmix.", "cells": 6, "density": {"method": "The volume that VASP's r²SCAN+rVV10 gave after the learned potential's quench.", "known_error": "It was about 4% under the measured density in 32 chalcogenide glasses and films.", "g_per_cm3": 5.55}, "thermal_conductivity": {"method": "Calculated by the harmonic theory of Allen and Feldman, in r²SCAN+rVV10 without spin, by our plane-wave PAW DFT code. That relaxed each cell's atoms again at its volume, to 0.003 eV/Å, and found its force constants by perturbation theory, at 300 eV and Γ. They were interpolated to 4×4×4 wavevectors. The long-ranged forces of the Born charges are left out in every cell, where the filled and empty levels at that k-point, which may be a defect's, lie within 0.5 eV, and the levels there are smeared by 0.05 eV. A mode's diffusivity sums its couplings to the others by the heat flux, and we gave that sum's delta function a Gaussian's standard deviation of 0.28 to 0.29 meV, which is four spacings of the lower half of the modes. The modes have Bose–Einstein statistics, and the structure is frozen at every temperature. Anharmonicity, the long free paths of sound waves, any electrons' heat and a film's interfaces are left out.", "known_error": "It usually reads low, and it failed its check on changes. For about 35 chalcogenide glasses and films at room temperature, it gave a median of about 0.75 of the measured value, and 0.6 to 1.15 for eight in ten. Most bulk selenides read about 0.7, as did Ge₂Sb₂Te₅, the best-measured film, while one laboratory's films and two Te-rich glasses mostly read high. It followed the changes among bulk Ge–Ga–Se glasses, but among like tellurides it did worse than assuming none. Other temperatures are unchecked, and many such glasses soften or crystallise below 600 K.", "numerical_tests": "In tests on about ten chalcogenide cells, another k-point moved the value at 300 K by up to 4%, and the recommended 500 eV by about 1% at most. Leaving out the Born charges' forces lowered it by 2 to 6%. VASP's force constants, with our own sum, gave 7% more in one cell. Twice the atoms moved GeSe₂'s by −1 ± 3%.", "cautions": ["Some of these results are doubtful; see the notes after them."], "at_300_k_w_per_m_k": 0.143, "its_standard_error_over_the_cells": 0.003, "by_cell_at_300_k_w_per_m_k": {"1": 0.152, "2": 0.133, "3": 0.153, "4": 0.139, "5": 0.144, "6": 0.138}, "thermal_diffusivity_at_300_k_mm2_per_s": 0.119, "by_temperature_w_per_m_k": {"100 K": 0.135, "150 K": 0.14, "200 K": 0.142, "250 K": 0.143, "300 K": 0.143, "400 K": 0.144, "500 K": 0.144, "600 K": 0.144}, "notes_on_the_results": {"cautions": ["In cell 2, some interpolated modes away from Γ are imaginary, and are left out."]}}, "minimum_thermal_conductivity": {"method": "Cahill and Pohl's formula, for comparison, with the speeds of sound from Voigt's averages of VASP's r²SCAN+rVV10 elastic constants. For those a learned potential proposed how the ions follow a strain.", "known_error": "It reads high. For about 35 chalcogenides, the value at 300 K was a median 1.3 times the measured one, and 1.1 to 2.1 for eight in ten. Such cells' Young's moduli average about 14% under the measured ones, so the speeds are probably a little low.", "longitudinal_and_transverse_speeds_km_per_s": [2.36, 1.28], "at_300_k_w_per_m_k": 0.26, "at_high_temperature_w_per_m_k": 0.26}, "thermodynamics": {"method": "Our harmonic sums over the same r²SCAN+rVV10 modes of our DFT code, at constant volume.", "known_error": "They weren't checked against measurements. They leave out anharmonicity, expansion, the glass transition and the configurational entropy.", "heat_capacity_j_per_g_k": {"100 K": 0.18, "150 K": 0.201, "200 K": 0.21, "250 K": 0.215, "300 K": 0.217, "400 K": 0.22, "500 K": 0.221, "600 K": 0.222}, "vibrational_entropy_at_300_k_j_per_k_and_mole_of_atoms": 47.7, "zero_point_energy_mev_per_atom": 19.5}, "vibrations": {"method": "Our sums over the same harmonic r²SCAN+rVV10 modes and Allen–Feldman diffusivities of our DFT code, with the cells pooled. A participation ratio is 1 where all atoms share a mode's energy equally.", "known_error": "They weren't checked against measurements. In four cells of various glasses, VASP's wavenumbers agreed within about 5 cm⁻¹ (root mean square). So small a cell describes the lowest band poorly, and overstates a localised mode's participation ratio.", "columns": ["per cent of the modes", "their mean diffusivity in mm²/s", "per cent of the conductivity at 300 K", "their mean participation ratio at Γ"], "by_wavenumber_per_cm": {"0 to 20": [3.0, 0.505, 13.0, 0.39], "20 to 40": [11.5, 0.278, 27.7, 0.48], "40 to 60": [15.7, 0.191, 25.9, 0.49], "60 to 80": [15.8, 0.132, 17.9, 0.46], "80 to 100": [10.1, 0.077, 6.6, 0.31], "100 to 120": [6.0, 0.04, 2.0, 0.17], "120 to 140": [8.0, 0.041, 2.8, 0.21], "140 to 160": [8.1, 0.031, 2.1, 0.16], "160 to 180": [5.9, 0.017, 0.8, 0.1], "180 to 200": [4.9, 0.009, 0.4, 0.07], "200 to 220": [5.4, 0.012, 0.5, 0.07], "220 to 240": [4.7, 0.008, 0.3, 0.05], "240 to 260": [0.7, 0.001, 0.0, 0.03], "260 to 280": [0.2, 0.0, 0.0, 0.02]}}, "notes_on_the_results": {"remarks": ["2 of the 6 melts showed Bragg peaks at first, and ended amorphous only when cooled again, faster."]}, "run_times": ["r²SCAN+rVV10 relaxation, perturbation theory and Allen–Feldman sums in our DFT code, 6 runs (98 to 102 atoms): 1,016 to 3,532 s each on 16 vCPUs (AMD EPYC)."]}